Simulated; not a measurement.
{"formula": "Cs2RhF6", "space_group": "I4/mmm", "property": "effective masses", "method": {"name": "r²SCAN without spin–orbit coupling or phonons, as the bare bands' conductivity masses, averaged over each edge's carriers at 300 K", "program": "The DFT code and BoltzTraP2 26.3.1"}, "notes": ["A carrier's mass is the harmonic mean over directions.", "The distance to the next band is the least at one k-point, among the states within 0.1 eV of the edge.", "A density-of-states mass is that of one band with both spins which would hold as many carriers.", "The moments are held in their order, which a real crystal may have lost at 300 K. Another order, even of nearly the same energy, can halve or double a heavy mass.", "Coordinates of k are in the reciprocal axes of the conventional cell.", "The remaining notes are on the crystal's structure and ground state.", "r²SCAN can choose the wrong magnetic order, or give one to a crystal that really has none."], "caution": "Some of these results are doubtful; see the notes after them.", "structure": {"cell": {"a": 6.265, "c": 9.324}, "sites": [["Cs", "4d", 0, 0.5, 0.25], ["Rh", "2a", 0, 0, 0], ["F", "4e", 0, 0, 0.2099], ["F", "8h", 0.2148, 0.2148, 0]], "relaxed_in": "r²SCAN", "starting_structure": "a calculated one from the Alexandria database"}, "values": {"electron_mass_mₑ": 13, "electron_masses_by_direction_mₑ": {"in the ab plane": 12, "along c": 17}, "electron_density_of_states_mass_mₑ": 5.4, "effective_density_of_conduction_states_at_300_K_per_cm3": 3.2e+20, "conduction_bottom_at": "zone-boundary point k = (0, 0, 1)", "distance_to_the_next_conduction_band_of_its_spin_eV": 2.45, "distance_to_the_conduction_bottom_of_the_other_spin_eV": 2.29, "hole_mass_mₑ": 40, "hole_masses_by_direction_mₑ": {"in the ab plane": 38, "along c": 48}, "hole_density_of_states_mass_mₑ": 23, "effective_density_of_valence_states_at_300_K_per_cm3": 2.8e+21, "valence_top_at": "Γ", "distance_to_the_next_valence_band_of_its_spin_eV": 0.0, "distance_to_the_valence_top_of_the_other_spin_eV": 0.27}, "ground_state": {"method": "r²SCAN", "program": "dft", "energy_above_hull_meV_per_atom": 0, "magnetic_order": "ferromagnetic", "kind_of_order_is_decided_in_this_method": false}, "notes_on_the_results": {"notes": ["Two bands of one spin meet at the valence top, to within 5 meV.", "The gap of these bands, 0.49 eV, is well under HSE06's, 2.29, so their edges may be other states than the real ones, or have other shapes.", "The remaining notes are on the crystal's structure and ground state.", "The crystal's relaxation began in space group Fm-3m with 9 atoms in the primitive cell, and didn't keep that symmetry.", "The magnetic order is undecided, since the lowest states are too close to rank with confidence.", "Without a U, the gap in r²SCAN of a compound with moments on an open d shell can be several times too narrow.", "The ground state leaves out spin–orbit coupling, which is strong on Rh, and can change or remove the moments, and with them the order and any gap."], "on_the_method": {"known_error": "We have no test on magnets or on bands as narrow as its electrons' and holes', whose masses depend strongly on the functional, and whose real carriers often hop as small polarons."}}, "run_times": {"this_property": ["r²SCAN single point with band energies (9 atoms, 200 k-points, bands at 40 k-points, spin-polarised): 44 s on 4 vCPUs (Intel Xeon).", "r²SCAN single point with band energies, 3 runs (9 atoms, 200 k-points, spin-polarised): from 6 s (bands at 68 k-points) to 16 s (bands at 320 k-points) on 16 vCPUs (AMD EPYC), summing to 37 s.", "BoltzTraP2, band interpolation and Boltzmann transport (9 atoms, 5 bands, 68 irreducible k-points): 5 s on 4 vCPUs (Intel Xeon).", "Together these used 13 vCPU-minutes."]}}